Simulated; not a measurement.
{"material": "P-3m1 TiSe₂(0001) on P4/nmm ZrSiS(001)", "family": "joints between two conductors", "design": {"substrate": "ZrSiS", "film": "TiSe2", "fit": 1}, "method": "One abrupt interface between two stoichiometric slabs in vacuum, at 0 K, with the film strained to the substrate. Indices are on the axes of each space group's standard setting. Each crystal was relaxed beforehand in r²SCAN+rVV10 in VASP. The learned potential PET-MAD ranked its faces and endings, and with D3 chose the arrangement, and but for magnetic metals and some other magnets set the film's thinning and inner displacements and each slab's far face, which DFT holds as they are. r²SCAN+rVV10 in our DFT code (PAW, 480 eV, dipole correction) relaxed up to 6 Å on each side of the interface, and the same atoms of each slab alone, for up to three pairs of endings. The values are those of the pair with the highest work of separation less the cost of its two cuts, which is the potential's less what the bare slabs gain in DFT.", "check_against_measurements": {"summary": "The works were compared with published values for 30 pairs. The 6 pairs of solid elements, whose values rest on estimated surface energies, were 0.27 J/m² off (root mean square), but the 24 of a metal on a carbide, nitride or boride, mostly measured as liquid drops and then raised by 28% (the median by which the solid metals' calculated surface energies exceed their liquids' measured surface tensions), were 1.3 J/m² too high on average, and their differences hardly beat predicting none (1.15 against 1.26 J/m²). The work functions of 41 faces, nearly all of elements, were 0.31 eV off, and 0.11 eV too low on average. Works between other compounds, and the distance, are unchecked. About a fifth of the library was added after this comparison: most of its magnets, ordered alloys and semimetals, every crystal of over 24 atoms, and those with Pr, Nd or a noble gas.", "properties": {"work of separation": {"bar": "missed, with an error in a change of 1.18 J/m², against a bar of 0.45 and 1.44 for predicting no change", "least_change_taken_as_resolved": "1.45 J/m²"}, "contact potential": {"bar": "missed, with an error in a change of 0.41 eV, against a bar of 0.30 and 0.82 for predicting no change", "least_change_taken_as_resolved": "0.45 eV"}}}, "warnings": ["Nothing tests how far the two crystals would react in time, or whether this interface could be grown. Other faces, endings or oxygen contents can give very different values."], "caution": "Some of these results are doubtful; see the notes after them.", "substrate": {"formula": "ZrSiS", "space_group": "P4/nmm", "lattice_lengths_A": [3.544, 3.544, 8.116], "face": "(001)", "cells_in_the_ending": 1, "outer_planes_before_relaxing": "S, Zr at 0.9 Å", "on_the_relaxed_bare_face": "each element's outermost atom lies at a depth of 0.0 Å for S, 1.0 Å for Zr and 3.1 Å for Si", "bare_work_function_eV": 4.84}, "film": {"formula": "TiSe2", "space_group": "P-3m1", "lattice_lengths_A": [3.546, 3.546, 6.074], "face": "(0001)", "cells_in_the_ending": 1, "outer_planes_before_relaxing": "Se, Ti at 1.5 Å", "on_the_relaxed_bare_face": "each element's outermost atom lies at a depth of 0.0 Å for Se and 1.6 Å for Ti", "note": "The lattice lengths are the unstrained crystal's, and the bare levels the strained film's.", "bare_work_function_eV": 5.45}, "fit": "6 cells of TiSe₂(0001) on 5 of ZrSiS(001), with [11-20] along [100], in 62.8 Å² and 96 atoms; the film is strained by −0.1% and −3.8% in the plane and +1.7% along its normal", "values": {"work_of_separation_J_per_m2": 0.32, "shortest_distance_across_A": 3.42, "contact_potential_eV": 0.61}, "standard_errors": {}, "definitions": {"work_of_separation_J_per_m2": "The energy to part the interface into two relaxed slabs, with the film still strained.", "shortest_distance_across_A": "The shortest distance between an atom of the substrate and one of the film.", "contact_potential_eV": "The film's work function less the substrate's, on the bare faces that join."}, "search": ["the learned potential PET-MAD, with D3's dispersion, relaxed 32 placings, and has a work of separation of 0.36 J/m² for this one", "ZrSiS ends, before relaxing and in one cell of its face, in S, Zr at 0.9 Å", "TiSe₂ ends, before relaxing and in one cell of its face, in Se, Ti at 1.5 Å"], "other_endings": [], "bonding": "shortest distance across 3.42 Å (Se–S, the film's atom first); contacts within 1.17 times their covalent radii and 0.7 Å of both atoms' shortest: none", "structure": {"cell_A": [[3.544, 0.0, 0.0], [0.0, 17.719, 0.0], [0.0, 0.0, 40.32]], "symbols": "S Zr Si Si Zr S S Zr Si Si Zr S S Zr Si Si Zr S S Zr Si Si Zr S S Zr Si Si Zr S S Zr Si Si Zr S S Zr Si Si Zr S S Zr Si Si Zr S S Zr Si Si Zr S S Zr Si Si Zr S Se Ti Se Se Ti Se Se Ti Se Se Ti Se Se Ti Se Se Ti Se Se Ti Se Se Ti Se Se Ti Se Se Ti Se Se Ti Se Se Ti Se", "substrate_atoms": 60, "positions_from_the_learned_potential_A": [[1.77, 0.0, 6.87], [0.0, 1.77, 7.83], [3.54, 0.0, 9.99], [1.77, 1.77, 9.99], [1.77, 0.0, 12.15], [0.0, 1.77, 13.03], [1.77, 0.0, 15.02], [0.0, 1.77, 15.9], [3.54, 17.72, 18.06], [1.77, 1.77, 18.06], [1.77, 17.72, 20.22], [0.0, 1.77, 21.16], [1.77, 3.55, 6.87], [0.0, 5.32, 7.83], [3.54, 3.54, 9.99], [1.77, 5.32, 9.99], [1.77, 3.54, 12.15], [0.0, 5.32, 13.03], [1.77, 3.54, 15.02], [0.0, 5.32, 15.9], [3.54, 3.54, 18.06], [1.77, 5.31, 18.06], [1.77, 3.54, 20.24], [0.0, 5.31, 21.15], [1.77, 7.09, 6.87], [0.0, 8.86, 7.83], [3.54, 7.09, 9.99], [1.77, 8.86, 9.99], [1.77, 7.09, 12.15], [0.0, 8.86, 13.03], [1.77, 7.09, 15.02], [0.0, 8.86, 15.9], [3.54, 7.09, 18.06], [1.77, 8.86, 18.06], [1.77, 7.09, 20.22], [0.0, 8.86, 21.19], [1.77, 10.63, 6.87], [0.0, 12.41, 7.83], [3.54, 10.63, 9.99], [1.77, 12.4, 9.99], [1.77, 10.63, 12.15], [0.0, 12.4, 13.03], [1.77, 10.63, 15.02], [0.0, 12.4, 15.9], [3.54, 10.63, 18.06], [1.77, 12.41, 18.06], [1.77, 10.63, 20.22], [3.54, 12.41, 21.15], [1.77, 14.18, 6.87], [0.0, 15.95, 7.83], [3.54, 14.18, 9.99], [1.77, 15.95, 9.99], [1.77, 14.18, 12.15], [0.0, 15.95, 13.03], [1.77, 14.18, 15.02], [0.0, 15.95, 15.9], [3.54, 14.18, 18.07], [1.77, 15.95, 18.06], [1.77, 14.18, 20.24], [0.0, 15.95, 21.17], [0.05, 15.89, 33.45], [1.82, 16.84, 31.9], [1.82, 14.87, 30.36], [0.05, 15.86, 27.32], [1.82, 16.77, 25.74], [1.82, 14.75, 24.22], [1.82, 12.93, 33.45], [0.04, 13.89, 31.9], [0.05, 11.91, 30.36], [1.82, 12.93, 27.41], [0.04, 13.83, 25.82], [0.05, 11.79, 24.39], [0.05, 9.98, 33.45], [1.82, 10.94, 31.9], [1.82, 8.96, 30.36], [0.05, 9.93, 27.5], [1.82, 10.88, 25.96], [1.82, 8.9, 24.4], [1.82, 7.03, 33.45], [0.04, 7.98, 31.9], [0.05, 6.01, 30.36], [1.82, 6.94, 27.47], [0.04, 7.94, 25.96], [0.05, 6.01, 24.37], [0.05, 4.07, 33.45], [1.82, 5.03, 31.9], [1.82, 3.06, 30.36], [0.04, 3.97, 27.37], [1.82, 4.98, 25.87], [1.82, 3.06, 24.21], [1.82, 1.12, 33.45], [0.04, 2.08, 31.9], [0.05, 0.1, 30.36], [1.82, 1.06, 27.28], [0.04, 2.03, 25.73], [0.05, 0.04, 24.21]], "relaxed_positions_A": [[1.77, 0.0, 6.87], [0.0, 1.77, 7.83], [3.54, 0.0, 9.99], [1.77, 1.77, 9.99], [1.77, 0.0, 12.15], [0.0, 1.77, 13.03], [1.77, 0.0, 15.02], [0.0, 1.77, 15.9], [3.54, 17.72, 18.08], [1.77, 1.77, 18.08], [1.77, 17.72, 20.25], [0.0, 1.77, 21.19], [1.77, 3.55, 6.87], [0.0, 5.32, 7.83], [3.54, 3.54, 9.99], [1.77, 5.32, 9.99], [1.77, 3.54, 12.15], [0.0, 5.32, 13.03], [1.77, 3.54, 15.02], [0.0, 5.32, 15.9], [3.54, 3.54, 18.09], [1.77, 5.31, 18.08], [1.77, 3.54, 20.26], [-0.0, 5.31, 21.18], [1.77, 7.09, 6.87], [0.0, 8.86, 7.83], [3.54, 7.09, 9.99], [1.77, 8.86, 9.99], [1.77, 7.09, 12.15], [0.0, 8.86, 13.03], [1.77, 7.09, 15.02], [0.0, 8.86, 15.9], [3.54, 7.09, 18.09], [1.77, 8.86, 18.08], [1.77, 7.09, 20.25], [0.0, 8.86, 21.22], [1.77, 10.63, 6.87], [0.0, 12.41, 7.83], [3.54, 10.63, 9.99], [1.77, 12.4, 9.99], [1.77, 10.63, 12.15], [0.0, 12.4, 13.03], [1.77, 10.63, 15.02], [0.0, 12.4, 15.9], [3.54, 10.63, 18.09], [1.77, 12.41, 18.08], [1.77, 10.63, 20.25], [3.54, 12.41, 21.18], [1.77, 14.18, 6.87], [0.0, 15.95, 7.83], [3.54, 14.18, 9.99], [1.77, 15.95, 9.99], [1.77, 14.18, 12.15], [0.0, 15.95, 13.03], [1.77, 14.18, 15.02], [0.0, 15.95, 15.9], [3.54, 14.18, 18.09], [1.77, 15.95, 18.08], [1.77, 14.18, 20.26], [0.0, 15.95, 21.2], [0.04, 15.92, 33.69], [1.81, 16.87, 32.14], [1.82, 14.9, 30.59], [0.05, 15.87, 27.44], [1.82, 16.78, 25.86], [1.82, 14.74, 24.36], [1.82, 12.96, 33.69], [0.04, 13.92, 32.14], [0.05, 11.94, 30.59], [1.82, 12.94, 27.56], [0.05, 13.83, 25.97], [0.05, 11.78, 24.54], [0.04, 10.01, 33.69], [1.81, 10.97, 32.14], [1.82, 8.99, 30.59], [0.05, 9.94, 27.68], [1.82, 10.88, 26.12], [1.82, 8.89, 24.58], [1.82, 7.06, 33.69], [0.04, 8.01, 32.14], [0.05, 6.04, 30.59], [1.82, 6.93, 27.65], [0.05, 7.95, 26.15], [0.05, 6.02, 24.53], [0.04, 4.1, 33.69], [1.81, 5.06, 32.14], [1.82, 3.08, 30.59], [0.05, 3.96, 27.52], [1.82, 5.0, 26.02], [1.82, 3.07, 24.35], [1.82, 1.15, 33.69], [0.04, 2.11, 32.14], [0.05, 0.13, 30.59], [1.82, 1.06, 27.41], [0.05, 2.04, 25.89], [0.05, 0.05, 24.33]], "largest_force_eV_per_A": 0.041}, "notes_on_the_results": {"warnings": ["ZrSiS has few states at its Fermi level, which its faces, strain or doping can therefore move, and it's calculated without spin–orbit coupling.", "TiSe₂ has few states at its Fermi level, which its faces, strain or doping can therefore move, and it's calculated without spin–orbit coupling."]}, "run_times": ["structure search with the learned potential PET-MAD and D3 (96 atoms): 87 s on 16 vCPUs (AMD EPYC).", "r²SCAN+rVV10 relaxation of a slab in our DFT code, 3 runs (36 to 96 atoms): 50 to 398 s each on 16 vCPUs (AMD EPYC, Intel Xeon).", "r²SCAN+rVV10 single point of a slab in our DFT code (96 atoms): 153 s on 60 vCPUs (Intel Xeon).", "r²SCAN+rVV10 single point of a slab in our DFT code, 2 runs (36 to 60 atoms): 97 to 161 s each on 16 vCPUs (Intel Xeon)."]}